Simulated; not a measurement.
{"formula": "SrSmInBr6", "space_group": "P-31c", "property": "electric field gradients and quadrupole couplings", "method": {"name": "r²SCAN+rVV10", "program": "our DFT code", "known_error": "In our tests on 74 crystals, 83 quadrupole couplings of various elements lay typically 10% from the measured ones, and within 25% four times in five, though small ones can be far off."}, "notes": ["The gradients are for atoms at rest. Vzz is the tensor's principal value of largest size. A coupling is the size of eQVzz/h, for the isotope's tabulated quadrupole moment Q (Stone, IAEA, INDC(NDS)-0833, 2021).", "Spin–orbit coupling is left out, which can move the gradients at and beside In. In our tests it moved some heavy elements' by next to nothing, and Bi's in Bi₂Se₃ by over half.", "Any hyperfine field from the 4f moments of Sm is left out.", "The remaining notes are on the crystal's structure and ground state.", "Sm is calculated as trivalent, with its 4f electrons held in the core, so their moment and levels are left out. Its PAW file is pslibrary's, regenerated with an added f projector that was set by agreement with VASP.", "Sm's empty 4f level may really lie below the conduction band, and narrow the gap.", "The gap in r²SCAN+rVV10 is usually too narrow, unless a real 4f level lies inside it."], "caution": "Some of these results are doubtful; see the notes after them.", "values": {"sites": {"Sr": {"Vzz_1e21_V_per_m2": 1.34, "asymmetry": 0.0, "isotope": "87Sr", "quadrupole_coupling_size_MHz": 9.9, "highest_NQR_line_MHz": 1.65}, "Sm": {"Vzz_1e21_V_per_m2": null}, "In": {"Vzz_1e21_V_per_m2": 0.95, "asymmetry": 0.0, "isotope": "115In", "quadrupole_coupling_size_MHz": 17.7, "highest_NQR_line_MHz": 2.95}, "Br": {"Vzz_1e21_V_per_m2": -8.15, "asymmetry": 0.81, "Vzz_axis": "at 82° to its shortest bond (to Sm)", "isotope": "79Br", "quadrupole_coupling_size_MHz": 60.8, "highest_NQR_line_MHz": 33.5}}}, "structure": {"cell": {"a": 7.654, "c": 13.301}, "sites": [["Sr", "2c", "1/3", "2/3", 0.25], ["Sm", "2d", "2/3", "1/3", 0.25], ["In", "2b", 0, 0, 0], ["Br", "12i", 0.0179, 0.3731, 0.6263]], "relaxed_in": "r²SCAN+rVV10", "starting_structure": "a calculated one from the Alexandria database"}, "ground_state": {"method": "r²SCAN+rVV10", "program": "our DFT code", "energy_above_hull_meV_per_atom": 64, "magnetic_order_without_4f_moments": "none"}, "notes_on_the_results": {"notes": ["In 10²¹ V/m², Vzz comes out as +0.35 (asymmetry 0.00) at Sm. That isn't given as a value, since the 4f electrons are frozen as a round shell, which leaves out their own gradient.", "By Löwdin's projections, Br's p orbital along the axis of Vzz holds 1.86 electrons, and the two across it 1.77 each on average. These counts move charge from anions to cations, so they compare only between sites with like neighbours, and to about 0.03 electron. In our tests an imbalance of under 0.2 electron followed the gradient poorly.", "Where the asymmetry is near 1, Vzz's sign and axis say little."]}, "run_times": {"this_property": ["Our DFT code, r²SCAN+rVV10 single point with electric field gradients (18 atoms, 75 k-points): 15 s on 16 vCPUs (Intel Xeon).", "Our DFT code, r²SCAN+rVV10 single point (18 atoms, 75 k-points): 15 s on 16 vCPUs (Intel Xeon).", "Together these used 8.0 vCPU-minutes."]}}